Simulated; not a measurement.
{"title": "A matched pair for the selective deposition of HfO₂: HfCp₂Me₂, with BuSH as the inhibitor, on Cu(111) and on SiO₂", "precursor": "HfCp₂Me₂ [bis(cyclopentadienyl)dimethylhafnium]", "inhibitor": "BuSH [butanethiol]", "co-reactant": "H₂O [water]", "series": ["Selective deposition: each precursor, after BuSH [butanethiol], on two surfaces. The first is bare Cu(111), and the second is amorphous SiO₂ with 4.1 OH per nm²", "Selective deposition: HfCp₂Me₂ [bis(cyclopentadienyl)dimethylhafnium], after each inhibitor, on two surfaces. The first is bare Cu(111), and the second is amorphous SiO₂ with 4.1 OH per nm²"], "method": "Plane-wave PAW DFT, on periodic slabs. Learned potentials quenched any glass and proposed the poses and paths, and r²SCAN+rVV10 refined the lowest, so it gives the structures, bond lengths and charges. The other functionals' energies are single points on those structures, with hybrids only where the slab has a gap. A lower pose or path may exist, and only a few sorts of first reaction were searched. On a layer those were up to three sorts at what is left of the surface, and one attack on the inhibitor.", "known_errors": "Such calculations failed our test of whether they predict a measured selectivity. A kinetic rule, which we fixed beforehand, turned their energies into a call of growth on one surface, on the other, or with no selectivity. It was right for 22 of 50 published cases (44%), where always saying “no selectivity” is right for 25. Of the 25 selective cases it got 6 and had 3 backwards, and it called 9 of the other 25 selective. Where all the functionals agreed it was right for 19 of 38. On 24 further cases it got 11, as does that same guess. This tests the slabs, the energies and that rule together, and says nothing of any one energy's accuracy. The simpler comparisons of rates that are given here weren't tested themselves, and neither they nor the methods' agreement should be read as a forecast of whether or where a film grows. Each surface is one small, ideal patch, which is taken to stay as it is. A rate is that of the most reactive site that was found, however scarce, so a face with few such sites can seem as reactive as one with many. Steps, grain boundaries, dirt, later reactions, the precursor's decomposition in the gas and the growth of nuclei are left out, so a ratio of first steps' rates isn't a film's selectivity. This method's transition states missed our check against measurements: r²SCAN+rVV10 put 18 of 19, mostly of small molecules on silicon and metals, lower against the gas than experiments do, and was off by 0.38 eV on average (76% of their mean size, or 3.7 decades in a rate at 250 °C), and rev-vdW-DF2 by 0.30 eV (59%). A second check judged r²SCAN+rVV10's mean errors by pass marks that we fixed beforehand. Its measurements are mostly of small molecules, and its desorptions mostly of weakly bound ones, near 200 K. The 55 free-energy barriers to desorption from metals were 22% off, mostly too high, which passes, but is no better than guessing one value for all (rev-vdW-DF2 was 30% off, mostly too low, and misses). Without Au and Ag r²SCAN+rVV10's error is 32%, which would miss. The 31 on bare oxides and graphite were 18% off, which passes (rev-vdW-DF2 was 29% off, and misses). The 20 prefactors of desorption were 1.5 decades off, mostly too high, which only just passes, but is no better than guessing one value for all. The 16 free-energy barriers to a first reaction on metals were 26% off, mostly too low, which misses (rev-vdW-DF2 was 26% off, mostly too low, and misses). The 14 free-energy barriers to a layer's decomposition on metals were 51% off, mostly too high, which misses, and is no better than guessing one value for all (rev-vdW-DF2 was 50% off, and misses). The worst was four times too high, in a perfect layer that left its fragments no free site, and 3 more layers gave no value. The 10 chances that a precursor reacts at a collision were 4.2 decades off, too high in 8, which misses, and is no better than guessing one value for all (rev-vdW-DF2 was 4.0 decades off, too high in 8, and misses). About half of those references are our estimates from the dose that saturates a face, whereas the calculation is for its best site. The 12 chances that H₂ or CH₄ reacts at a collision with a metal were 1.6 decades off, too high in 12, which passes (rev-vdW-DF2 was 1.0 decades off, too high in 10, and passes). The 43 full layers' densities were 27% off, which misses. On metals the outcome was right for 42 of 43 molecules that react on heating, and 18 of 27 that leave whole, which misses. Another 5 of its slowest cases hadn't ended. No rate was checked for a precursor of Mo, Ru or Hf, on a native oxide, or for any precursor on a layer. The SiO₂ slab isn't in its lowest form. The values here count from the slab as it was prepared, unless they say otherwise.", "definitions": "Energies are electronic ones, in eV, with no zero-point term. A binding energy, a top and a reaction energy count from the surface and the molecule apart, and are negative where they lie lower. A reaction's top is its highest saddle, or what stands in for one, and its products may lie higher still. Its barrier is that top above the whole molecule's bound state, as it's given. No barrier was searched between that state and the gas or a path's start, so the desorption barrier is taken as the binding's size. A reaction's values are those of the site where its path was followed, and its product may lie lower at another. A table of the fastest reaction's rates takes each method's own fastest at each temperature. But on a layer each reaction's way in from the gas was followed too, and gives the top where it's the harder step. A layer's loss counts from the intact layer, with any co-reactant apart. It's that of one of the better-held molecules, so a weaker one may go sooner, and the last ones later. A method that has no value for it is given r²SCAN+rVV10's in the fates. Those and the uptakes are a freshly dosed layer's, before any co-reactant. A star marks what is bound to the surface, and ·H a molecule or ligand that has taken up a hydrogen.", "rates": {"about": "Rates are by transition-state theory, from each named method's energies on r²SCAN+rVV10's structures, with a value for each temperature. The spread is the range of the methods' logarithms. rev-vdW-DF2 and optB88-vdW are close kin, so their agreement shows little. Gases are ideal, with their translation, rigid rotation, symmetry number and spin. Calculated vibrations are r²SCAN+rVV10's harmonic ones, of the whole molecule and of the surface's light atoms that it engages. A small imaginary one counts as real, and any under 50 cm⁻¹ is raised to that. Estimated vibrations come from a rule of ours, which turns a gas's rigid motions into soft vibrations and is fitted to calculated ones, so their prefactors are only typical ones. On 919 calculated states, most of them outside that fit, it misses the free energy's thermal part by 12% on average (about 13-fold in a rate at 280 °C), and by far more with bulky ligands, so it's shifted to match a like calculated state where there is one. For a bulky precursor that is bonded or reacting on an insulator's layer, that shift instead comes from fits of ours to how tightly its structure is held, made on about 4,000 calculated states. With each face left out in turn, they miss those states' thermal part by 5% on average (about threefold in a rate at 250 °C). They're less sure in the most crowded states, and at a top that is no saddle. On a conductor's layer the same fits are used, and are less sure, since they were made on insulators. They're corrected there by half of their mean miss on the clean face, for that precursor or else for others. Every site is taken to cover 0.2 nm², to match the calculated one, to ignore its neighbours and to trap each molecule that strikes it while it's empty. Desorption follows from that by detailed balance. “At once” marks a constant over kT/h, about 10¹³ s⁻¹, where this theory fails and no spread is given. A reaction's rate is how fast an unreacted site is converted for good, if that were its only reaction. A product can fall back until its by-product leaves, or until a further step uses it up, which is assumed to take a second. Only the time that a site spends unreacted is counted, so a rate can exceed that step's. A layer's group that leaves as a molecule counts as lost only once it's in the gas. An H atom that splits off an arriving molecule on a metal is assumed not to return. The rate includes the wait for a molecule, so it can't exceed the collisions, and methods that all reach that limit may still differ on the barrier. Tunnelling, other conformers and a weakly bound molecule's free gliding are left out, so the spread isn't the whole error. These are single steps on an ideal face, and not rates of growth.", "celsius": [150, 250, 350], "pressures_Pa": {"precursor": 10, "inhibitor": 100, "co-reactant": 100}}, "surfaces": {"Cu(111)": {"is": "bare Cu(111)", "work_function_eV": {"r²SCAN+rVV10": 4.93}}, "SiO₂": {"is": "amorphous SiO₂ with 4.1 OH per nm²", "note": "This is one patch of 1.5 nm² of one glass, whose sites differ from each other and from other patches'. It has strained small rings, and hollows about 5 Å deep.", "slab's_band_edges_from_the_vacuum_eV": {"r²SCAN+rVV10": {"highest_filled": -8.15, "lowest_empty": -1.93}, "HSE06-D3(BJ)": {"highest_filled": -9.09, "lowest_empty": -1.75}}}}, "precursor_on_the_clean_surfaces": {"Cu(111)": {"cell": "0.88 nm², 64 atoms before the gas, 4×4 k-points and 510 eV", "whole_molecule": {"held_by": "no bond or hydrogen bond, going by distances", "shortest_distances_Å": {"its H to the face's Cu": 1.99}, "bader_charge_of_the_bound_molecule_e": 0.03, "binding_energy_eV": {"r²SCAN+rVV10": -0.93, "rev-vdW-DF2": -0.69, "optB88-vdW": -0.87, "spread": "0.24 eV (26%)"}, "vibrations": "calculated", "desorption": {"log10_prefactor_per_second_at_250_C": 17.3, "log10_rate_constant_per_second": {"r²SCAN+rVV10": [7.1, 9.0, 10.4], "rev-vdW-DF2": [9.9, 11.3, 12.3], "optB88-vdW": [7.8, 9.7, 10.9], "spread": [2.8, 2.3, 1.9]}}}, "fastest_reaction_by_r²SCAN+rVV10_at_250_C": {"equation": "HfCp₂Me₂ → C₁₂H₁₅Hf* + H*, by C–H scission", "doubts": ["Some of these results are doubtful; see the notes after them."], "sort": "scission of one of its C–H bonds", "lengths_at_its_top_Å": {"C–H, parting": 1.7}, "bader_charge_of_the_gas's_atoms_at_its_end_e": -0.74, "reaction_energy_eV": {"r²SCAN+rVV10": -0.82, "rev-vdW-DF2": -0.26, "optB88-vdW": -0.34, "spread": "0.56 eV (68%)"}, "vibrations": "calculated", "log10_prefactor_per_second_at_250_C": 12.9, "notes_on_the_results": {"doubts": ["By r²SCAN+rVV10 at 250 °C its H could return within a second, so its rate holds only if that H is carried off.", "Its reaction energy is that of a lower form of the product, to which no way was calculated."]}}, "other_reactions": [{"equation": "HfCp₂Me₂ → HfC₁₁H₁₃* + CH₃*", "doubts": ["Some of these results are doubtful; see the notes after them."], "r²SCAN+rVV10": {"reaction_energy_eV": -0.92}, "notes_on_the_results": {"doubts": ["Its top is a constrained structure, and no saddle.", "At 250 °C its product mostly falls back.", "On its path the molecule comes near its periodic image, so the values include that contact."]}}, {"equation": "HfCp₂Me₂ → Hf(C₅H₅)₂Me* + Me*", "doubts": ["Its top is the highest structure on the lowest way through all that DFT's search calculated, and may be no true saddle.", "Some of these results are doubtful; see the notes after them."], "r²SCAN+rVV10": {"reaction_energy_eV": -0.95}, "notes_on_the_results": {"doubts": ["At 250 °C its product mostly falls back.", "Its top has no imaginary vibration among the atoms that were moved, so it's very flat, or needs more of the face to move."]}}, {"equation": "HfCp₂Me₂ → Hf(C₅H₅)Me₂* + C₅H₅*", "doubts": ["Some of these results are doubtful; see the notes after them."], "r²SCAN+rVV10": {"reaction_energy_eV": -0.96}, "notes_on_the_results": {"doubts": ["At 250 °C its product mostly falls back.", "On its path the molecule comes near its periodic image, so the values include that contact."]}}]}, "SiO₂": {"cell": "1.45 nm², 101 atoms before the gas, 1×1 k-points and 540 eV", "whole_molecule": {"held_by": "no bond or hydrogen bond, going by distances", "shortest_distances_Å": {"its C to the face's H": 2.1}, "bader_charge_of_the_bound_molecule_e": 0.06, "binding_energy_eV": {"r²SCAN+rVV10": -1.2, "rev-vdW-DF2": -1.09, "optB88-vdW": -1.44, "HSE06-D3(BJ)": -1.35, "ωB97M-V": -1.3, "spread": "0.35 eV (29%)"}, "vibrations": "calculated", "desorption": {"log10_prefactor_per_second_at_250_C": 18.1, "log10_rate_constant_per_second": {"r²SCAN+rVV10": [5.3, 7.8, 9.4], "rev-vdW-DF2": [6.6, 8.9, 10.3], "optB88-vdW": [2.4, 5.5, 7.5], "HSE06-D3(BJ)": [3.4, 6.3, 8.2], "ωB97M-V": [4.1, 6.8, 8.6], "spread": [4.2, 3.4, 2.8]}}}, "fastest_reaction_by_r²SCAN+rVV10_at_250_C": {"equation": "O–H* + HfCp₂Me₂ → O–Hf(C₅H₅)₂Me* + CH₄", "doubts": ["Some of these results are doubtful; see the notes after them."], "sort": "exchange of its Me with the face's O–H", "lengths_at_its_top_Å": {"O–H, parting": 1.31, "Hf–C, parting": 2.43, "H–C, forming": 1.32, "Hf–O, forming": 3.58}, "reaction_energy_with_the_by_product_in_the_gas_eV": {"r²SCAN+rVV10": -2.51, "rev-vdW-DF2": -2.42, "optB88-vdW": -2.74, "HSE06-D3(BJ)": -2.58, "ωB97M-V": -2.59, "spread": "0.32 eV (13%)"}, "desorption_barrier_of_the_by_product_eV": {"r²SCAN+rVV10": 0.16, "rev-vdW-DF2": 0.15, "optB88-vdW": 0.22, "HSE06-D3(BJ)": 0.18, "ωB97M-V": 0.18, "spread": "0.07 eV (44%)"}, "vibrations": "calculated", "log10_prefactor_per_second_at_250_C": 12.4, "notes_on_the_results": {"doubts": ["Another proposed path, which might be lower, came to nothing in DFT."]}}, "other_reactions": [{"equation": "O–H* + HfCp₂Me₂ → O–Hf(C₅H₅)Me₂* + CpH", "doubts": ["Some of these results are doubtful; see the notes after them."], "r²SCAN+rVV10": {"reaction_energy_with_the_by_product_in_the_gas_eV": -0.49}, "notes_on_the_results": {"doubts": ["Its saddle is very loose, or another motion's."]}}]}}, "inhibitor_on_the_clean_surfaces": {"Cu(111)": {"cell": "0.88 nm², 64 atoms before the gas, 4×4 k-points and 510 eV", "whole_molecule": {"held_by": "1 bond between its S and the face's Cu", "shortest_distances_Å": {"its S to the face's Cu": 2.34}, "bader_charge_of_the_bound_molecule_e": 0.05, "binding_energy_eV": {"r²SCAN+rVV10": -1.14, "rev-vdW-DF2": -0.9, "optB88-vdW": -1.0, "spread": "0.24 eV (21%)"}, "vibrations": "calculated", "desorption": {"log10_prefactor_per_second_at_250_C": 17.3, "log10_rate_constant_per_second": {"r²SCAN+rVV10": [4.6, 7.0, 8.7], "rev-vdW-DF2": [7.4, 9.3, 10.6], "optB88-vdW": [6.3, 8.4, 9.9], "spread": [2.8, 2.3, 1.9]}}}, "fastest_reaction_by_r²SCAN+rVV10_at_250_C": {"equation": "BuSH → SBu* + H*, by S–H scission", "doubts": ["Some of these results are doubtful; see the notes after them."], "sort": "scission of its S–H bond", "lengths_at_its_top_Å": {"S–H, parting": 1.67}, "bader_charge_of_the_gas's_atoms_at_its_end_e": -0.68, "vibrations": "calculated", "log10_prefactor_per_second_at_250_C": 13.1, "notes_on_the_results": {"doubts": ["Its reaction energy is that of a lower form of the product, to which no way was calculated."]}}, "other_reactions": [{"equation": "BuSH → SH* + C₄H₉*", "doubts": ["Some of these results are doubtful; see the notes after them."], "notes_on_the_results": {"doubts": ["At 250 °C its product mostly falls back.", "Its reaction energy is that of a lower form of the product, to which no way was calculated."]}}]}, "SiO₂": {"cell": "1.45 nm², 101 atoms before the gas, 1×1 k-points and 540 eV", "whole_molecule": {"held_by": "2 hydrogen bonds between its S and the face's H", "shortest_distances_Å": {"its S to the face's H": 2.17}, "bader_charge_of_the_bound_molecule_e": 0.09, "binding_energy_eV": {"r²SCAN+rVV10": -0.94, "rev-vdW-DF2": -0.9, "optB88-vdW": -1.14, "HSE06-D3(BJ)": -1.03, "ωB97M-V": -0.94, "spread": "0.24 eV (26%)"}, "vibrations": "calculated", "desorption": {"log10_prefactor_per_second_at_250_C": 17.4, "log10_rate_constant_per_second": {"r²SCAN+rVV10": [7.6, 9.5, 10.8], "rev-vdW-DF2": [8.1, 9.9, 11.1], "optB88-vdW": [5.2, 7.5, 9.1], "HSE06-D3(BJ)": [6.5, 8.6, 10.0], "ωB97M-V": [7.6, 9.5, 10.8], "spread": [2.9, 2.4, 2.0]}}}, "fastest_reaction_by_r²SCAN+rVV10_at_250_C": {"equation": "OH* + BuSH → SBu* + H₂O", "sort": "condensation of its S–H with the face's O–H group", "lengths_at_its_top_Å": {"S–H, parting": 1.68, "Si–O, parting": 1.74, "H–O, forming": 1.16, "Si–S, forming": 2.47}, "desorption_barrier_of_the_by_product_eV": {"r²SCAN+rVV10": 0.2, "rev-vdW-DF2": 0.06, "optB88-vdW": 0.13, "HSE06-D3(BJ)": 0.06, "ωB97M-V": 0.17, "spread": "0.14 eV (70%)"}, "vibrations": "calculated", "log10_prefactor_per_second_at_250_C": 11.9}, "other_reactions": [{"equation": "BuSH → SBu* + H*, by S–H scission, opening one of the face's Si–O bonds", "notes_on_the_results": {"doubts": ["At 250 °C its product mostly falls back.", "A path with a saddle 0.12 eV lower was passed over, for its poorer product or its other stages."]}}]}}, "inhibitor_layers": {"Cu(111)": {"form": "a layer of C₄H₉S from BuSH, held by S–Cu bonds (BuSH → C₄H₉S* + ½ H₂)", "molecules_in_the_cell": 9, "molecules_per_nm2": 6.1, "height_Å": 7.9, "bonds_to_the_face": {"S–Cu": {"for_each_molecule": 3.0, "mean_Å": 2.31}}, "share_of_the_face_hidden_from_above": 0.97, "widest_opening_from_above_Å": 0.4, "widest_opening_with_one_missing_Å": 2.2, "energy_of_adding_the_first_eV": {"r²SCAN+rVV10": -1.59, "rev-vdW-DF2": -1.2, "optB88-vdW": -1.23, "spread": "0.39 eV (25%)"}, "loss_by_heat": {"equation": "C₄H₉S* → C₄H₉* + S*", "doubts": ["Some of these results are doubtful; see the notes after them."], "reaction_energy_eV": {"r²SCAN+rVV10": 1.39, "rev-vdW-DF2": 1.29, "optB88-vdW": 1.25, "spread": "0.14 eV (10%)"}, "vibrations": "calculated and estimated", "log10_rate_of_crossing_its_top_per_molecule_per_second": {"r²SCAN+rVV10": [-5.1, -1.6, 0.7], "rev-vdW-DF2": [-3.7, -0.5, 1.7], "optB88-vdW": [-3.4, -0.3, 1.9], "spread": [1.7, 1.3, 1.2]}, "notes_on_the_results": {"doubts": ["By r²SCAN+rVV10 at 250 °C its product mostly falls back, so its rate of crossing is an upper limit on its decomposing by this path.", "In C₄H₉S* → C₄H₉* + S* nothing was followed to the gas. Its products lie where the path ended, which may be far above their lowest places. So the molecule may decompose nearly as fast as it crosses that top."]}}, "loss_by_H₂O": {"equation": "C₄H₉S* + H₂O → BuSH + OH*", "doubts": ["Some of these results are doubtful; see the notes after them."], "reaction_energy_with_the_by_product_in_the_gas_eV": {"r²SCAN+rVV10": 1.75, "rev-vdW-DF2": 1.65, "optB88-vdW": 1.76, "spread": "0.11 eV (6%)"}, "the_same_with_the_product_settled_to_a_lower_form_which_the_rates_do_not_use_eV": {"r²SCAN+rVV10": 1.51, "rev-vdW-DF2": 1.42, "optB88-vdW": 1.52, "spread": "0.10 eV (7%)"}, "vibrations": "calculated", "notes_on_the_results": {"doubts": ["A stretch of its way has no located saddle, and a higher one may lie there.", "This is of H₂O's binding. No bound state of the whole molecule was found."]}}}, "SiO₂": {"form": "a layer of C₄H₉S from BuSH, held by S–Si bonds, in place of some of the face's OH (BuSH + OH* → C₄H₉S* + H₂O)", "molecules_in_the_cell": 5, "molecules_per_nm2": 3.4, "height_Å": 3.5, "bonds_to_the_face": {"S–Si": {"for_each_molecule": 1.0, "mean_Å": 2.11}}, "share_of_the_face_hidden_from_above": 0.94, "widest_opening_from_above_Å": 1.6, "widest_opening_with_one_missing_Å": 2.4, "face's_protons_left_in_the_cell": {"O–H": 1}, "energy_of_adding_the_first_eV": {"r²SCAN+rVV10": 0.24, "rev-vdW-DF2": 0.19, "optB88-vdW": 0.06, "HSE06-D3(BJ)": 0.06, "ωB97M-V": 0.2, "spread": "0.18 eV (75%)"}, "notes_on_the_results": {"doubts": ["By r²SCAN+rVV10 this form wouldn't be taken up in 100 s at 100 Pa and then stay for a second, between 100 and 300 °C, so the layer may not form.", "At 200 °C, with the inhibitor at 100 Pa and what it gives off at 0.1 Pa, this layer's free energy is about 1.7 eV a cell above that of the clean face, by r²SCAN+rVV10 and a lone molecule's thermal terms. So it would fill only with more of the inhibitor, or less of that gas."]}}}, "precursor_on_a_full_layer": {"Cu(111)": {"note": "These take the layer as given, though r²SCAN+rVV10 doesn't show it to stay at 350 °C.", "cell": "1.48 nm², with 234 atoms in the slab and its layer, 2×2 k-points and a cutoff of 510 eV", "not_searched": ["The clean face's reaction HfCp₂Me₂ → C₁₂H₁₅Hf* + H*, by C–H scission wasn't searched here.", "The clean face's reaction HfCp₂Me₂ → Hf(C₅H₅)Me₂* + C₅H₅* wasn't searched here."], "whole_molecule": {"held_by": "no bond or hydrogen bond, going by distances", "shortest_distances_Å": {"its Hf to an inhibitor's H": 3.5}, "height_of_its_Hf_above_the_undisturbed_layer's_highest_heavy_atom_Å": 4.3, "bader_charge_of_the_bound_molecule_e": 0.0, "binding_energy_eV": {"r²SCAN+rVV10": -0.44, "rev-vdW-DF2": -0.42, "optB88-vdW": -0.63, "spread": "0.21 eV (48%)"}, "vibrations": "estimated", "desorption": {"log10_rate_constant_per_second": {"r²SCAN+rVV10": ["at once", "at once", "at once"], "rev-vdW-DF2": ["at once", "at once", "at once"], "optB88-vdW": [11.6, 12.8, "at once"]}}}}, "SiO₂": "It wasn't calculated, since this layer isn't shown to stay at any of these temperatures, by any of the methods."}, "precursor_on_a_layer_with_one_molecule_missing": {"Cu(111)": "Its search failed, or found no lasting reaction though the full layer's did, so no value is given.", "SiO₂": "It wasn't calculated, since this layer isn't shown to stay at any of these temperatures, by any of the methods."}, "comparison": {"about": "These are calculated steps on ideal slabs, and no forecast of whether or where a film grows, even where the methods agree. A rule that we built on such steps called 22 of 50 published cases of selective deposition rightly (44%), where always saying “no selectivity” gets 25. What follows comes from the same states as the rates above. The precursor's uptake is how often an empty site gains it for at least a second. Where the bound molecule stays that long, every collision is assumed to count, less any that a calculated saddle before that state turns back. Otherwise it's the collisions times the chance of its likeliest reaction that leaves its central atom there. It has a range where a product can fall back or carry that atom off, or where the whole molecule, if it ignored its neighbours, would fill most sites but leaves within a second, as the further step that uses that state up takes a second or no time. Where r²SCAN+rVV10 has a by-product leave within that second, its calculated exit is the further step, and gives no range. By our own criterion the inhibitor stays where a lone molecule takes the layer's form within 100 s at 100 Pa, and then can't return to the gas within a second. A form that loses an H to a metal, or an acidic one to a bare metallic nitride's N or a metal's adsorbed O (whose hop to the metal is assumed), stays instead unless it's over 0.2 eV uphill in free energy, with that H adsorbed or gone as H₂ at 0.1 Pa, and always where we lack the H's energy. The layer is then taken to be complete, unless heat removes one of its molecules, or takes one over the top of a scission on a metal (other than a β hydrogen's), within a second, which may only thin it, and the precursor then has no rate. Nor has it where a form that wouldn't last crosses such a top, or loses one of two fragments other than H, sooner than it returns to the gas. Otherwise, where no form stays the surface is taken to be clean, though a few molecules may still break there, and where only another form does, whose layer wasn't calculated, the precursor has no rate. A layer is full by our own cut-off on what a further molecule gains, and a missing molecule's site is as it was before the inhibitor came. Further bonds, cross-links and reactions of a molecule's leftover ligands are left out, and only a few sorts of loss were searched. A form that has given off a by-product is assumed not to return, though on a hydroxylated oxide it might, by taking a neighbouring OH's proton.", "the_inhibitor's_fate": {"Cu(111)": {"r²SCAN+rVV10": ["stays", "stays", "may decompose"], "rev-vdW-DF2": ["stays", "stays", "may decompose"], "optB88-vdW": ["stays", "stays", "thins or decomposes"]}, "SiO₂": {"r²SCAN+rVV10": ["reacts too slowly to stay", "reacts too slowly to stay", "reacts too slowly to stay"], "rev-vdW-DF2": ["reacts too slowly to stay", "reacts too slowly to stay", "reacts too slowly to stay"], "optB88-vdW": ["reacts too slowly to stay", "reacts too slowly to stay", "reacts too slowly to stay"], "HSE06-D3(BJ)": ["reacts too slowly to stay", "reacts too slowly to stay", "reacts too slowly to stay"], "ωB97M-V": ["reacts too slowly to stay", "reacts too slowly to stay", "reacts too slowly to stay"]}}, "log10_of_the_precursor's_uptake_on_Cu(111)_over_that_on_SiO₂": {"without the inhibitor": {"r²SCAN+rVV10": ["-6.3 to -2.3", "-5.9 to -3.0", "-5.4 to -3.1"], "rev-vdW-DF2": ["-10.5 to -6.8", "-9.3 to -6.6", "-8.2 to -6.1"], "optB88-vdW": ["-9.4 to -5.5", "-8.5 to -5.6", "-7.8 to -5.6"], "spread": [4.5, 3.6, 3.0]}}, "at_250_C": {"the inhibitor": "By r²SCAN+rVV10, on Cu(111) the inhibitor stays, and on SiO₂ it reacts too slowly to stay. On Cu(111) heat breaks up a better-held molecule of the layer in very roughly 10^2 s (C₄H₉S* → C₄H₉* + S*, +1.4 eV), though its fragments lie so high, where its path ended, that they would nearly always rejoin. What that leaves can differ from the calculated gap.", "without the inhibitor": "By r²SCAN+rVV10, on Cu(111) the precursor is taken up by reacting (HfCp₂Me₂ → C₁₂H₁₅Hf* + H*, by C–H scission), at about 10^-2 s⁻¹, or at very roughly 10^1 s⁻¹ if the product of another path (HfCp₂Me₂ → Hf(C₅H₅)₂Me* + Me*), which can fall back, is used up at once. On Cu(111) that holds only if the H that it loses doesn't return, which is unlikely unless it reacts further, as the step is uphill in free energy even with that H gone as H₂. On SiO₂ the precursor is taken up by reacting (O–H* + HfCp₂Me₂ → O–Hf(C₅H₅)₂Me* + CH₄), at about 10^4 s⁻¹. Its calculated uptake is at least tenfold faster on SiO₂ by all 3 methods."}}, "run_times": {"about": "Measured hours of all the calculations that this pair draws on, most of which other records share. A card is a GPU.", "programs": ["dft", "dft", "PET-MAD-S 1.6.0", "dft-python", "simple-dftd3 1.7"], "r²SCAN+rVV10": {"core_hours": 2640.32, "card_hours": 0.28}, "rev-vdW-DF2": {"core_hours": 269.63}, "optB88-vdW": {"core_hours": 287.73}, "HSE06-D3(BJ)": {"core_hours": 0.32, "card_hours": 0.15}, "ωB97M-V": {"core_hours": 0.99, "card_hours": 0.29}, "searches, and other runs": {"core_hours": 1141.11, "card_hours": 0.26}}}